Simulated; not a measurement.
{"material": "I4/mcm CoSn₂(110) on Im-3m W(110)", "family": "joints between two conductors", "design": {"substrate": "W", "film": "CoSn2", "fit": 1}, "method": "One abrupt interface between two stoichiometric slabs in vacuum, at 0 K, with the film strained to the substrate. Indices are on the axes of each space group's standard setting. Each crystal was relaxed beforehand in r²SCAN+rVV10 in VASP. The learned potential PET-MAD ranked its faces and endings, and with D3 chose the arrangement, and but for magnetic metals and some other magnets set the film's thinning and inner displacements and each slab's far face, which DFT holds as they are. r²SCAN+rVV10 in our DFT code (PAW, 480 eV, dipole correction) relaxed up to 6 Å on each side of the interface, and the same atoms of each slab alone, for up to three pairs of endings. The values are those of the pair with the highest work of separation less the cost of its two cuts, which is the potential's less what the bare slabs gain in DFT.", "check_against_measurements": {"summary": "The works were compared with published values for 30 pairs. The 6 pairs of solid elements, whose values rest on estimated surface energies, were 0.27 J/m² off (root mean square), but the 24 of a metal on a carbide, nitride or boride, mostly measured as liquid drops and then raised by 28% (the median by which the solid metals' calculated surface energies exceed their liquids' measured surface tensions), were 1.3 J/m² too high on average, and their differences hardly beat predicting none (1.15 against 1.26 J/m²). The work functions of 41 faces, nearly all of elements, were 0.31 eV off, and 0.11 eV too low on average. Works between other compounds, and the distance, are unchecked. About a fifth of the library was added after this comparison: most of its magnets, ordered alloys and semimetals, every crystal of over 24 atoms, and those with Pr, Nd or a noble gas.", "properties": {"work of separation": {"bar": "missed, with an error in a change of 1.18 J/m², against a bar of 0.45 and 1.44 for predicting no change", "least_change_taken_as_resolved": "1.45 J/m²"}, "contact potential": {"bar": "missed, with an error in a change of 0.41 eV, against a bar of 0.30 and 0.82 for predicting no change", "least_change_taken_as_resolved": "0.45 eV"}}}, "warnings": ["Nothing tests how far the two crystals would react in time, or whether this interface could be grown. Other faces, endings or oxygen contents can give very different values."], "caution": "Some of these results are doubtful; see the notes after them.", "substrate": {"formula": "W", "space_group": "Im-3m", "lattice_lengths_A": [3.159, 3.159, 3.159], "face": "(110)", "cells_in_the_ending": 1, "outer_planes_before_relaxing": "W, W at 2.2 Å", "bare_work_function_eV": 5.01}, "film": {"formula": "CoSn2", "space_group": "I4/mcm", "lattice_lengths_A": [6.29, 6.29, 5.416], "face": "(110)", "cells_in_the_ending": 1, "outer_planes_before_relaxing": "Sn, Co₂ at 0.7 Å, Sn at 1.5 Å, Sn₂ at 3.0 Å", "on_the_relaxed_bare_face": "each element's outermost atom lies at a depth of 0.0 Å for Sn and 0.9 Å for Co", "note": "The lattice lengths are the unstrained crystal's, and the bare levels the strained film's.", "bare_work_function_eV": 4.44}, "fit": "2 cells of CoSn₂(110) on 7 of W(110), with [1-11] along [1-13], in 49.4 Å² and 78 atoms; the film is strained by +4.2% and −1.6% in the plane and −0.5% along its normal", "values": {"work_of_separation_J_per_m2": 3.39, "shortest_distance_across_A": 2.44, "contact_potential_eV": -0.57}, "standard_errors": {}, "definitions": {"work_of_separation_J_per_m2": "The energy to part the interface into two relaxed slabs, with the film still strained.", "shortest_distance_across_A": "The shortest distance between an atom of the substrate and one of the film.", "contact_potential_eV": "The film's work function less the substrate's, on the bare faces that join."}, "search": ["the learned potential PET-MAD, with D3's dispersion, relaxed 30 placings of 3 pairs of endings, and has a work of separation of 3.50 J/m² for this one", "CoSn₂ ends, before relaxing and in one cell of its face, in Sn, Co₂ at 0.7 Å, Sn at 1.5 Å, Sn₂ at 3.0 Å"], "other_endings": ["in the same DFT with CoSn₂ ending in Sn, Sn at 1.5 Å, Co₂ at 2.2 Å, Sn at 3.0 Å (the cut goes through a plane of Sn₂, and leaves it partly filled, with Sn), which ranks 0.51 J/m² behind: contact potential −0.42 eV and work of separation 2.90 J/m², with a bare work function of 4.59 eV for CoSn₂ and Sn–W nearest across (its joined cell's furthest atom, of Sn, moved 2.19 Å; less sure, for a rearranged joined cell and a rearranged bare slab)", "in the same DFT with CoSn₂ ending in Sn₂, Sn at 1.5 Å, Co₂ at 2.2 Å, Sn at 3.0 Å, which ranks 0.52 J/m² behind: contact potential −0.49 eV and work of separation 2.84 J/m², with a bare work function of 4.52 eV for CoSn₂ and Sn–W nearest across (its joined cell's furthest atom, of Sn, moved 0.32 Å)"], "bonding": "shortest distance across 2.44 Å (Co–W, the film's atom first); contacts within 1.17 times their covalent radii and 0.7 Å of both atoms' shortest: Co–W 24.3 per nm² at 2.44–3.13 Å, Sn–W 24.3 per nm² at 2.72–3.35 Å", "structure": {"cell_A": [[0.912, 5.158, 0.0], [-9.119, 2.579, 0.0], [0.0, 0.0, 38.4]], "symbols": "W W W W W W W W W W W W W W W W W W W W W W W W W W W W W W W W W W W W W W W W W W Sn Sn Sn Co Co Sn Sn Sn Sn Co Co Sn Sn Sn Sn Co Co Sn Sn Sn Sn Co Co Sn Sn Sn Sn Co Co Sn Sn Sn Sn Co Co Sn", "substrate_atoms": 42, "positions_from_the_learned_potential_A": [[-5.47, 3.87, 6.89], [-6.38, 2.58, 9.04], [-5.47, 3.87, 11.27], [-6.38, 2.58, 13.51], [-5.46, 3.88, 15.75], [-6.38, 2.66, 17.89], [-6.38, 6.45, 6.89], [-7.29, 5.16, 9.04], [-6.38, 6.45, 11.27], [-7.29, 5.16, 13.5], [-6.37, 6.45, 15.73], [-7.3, 5.2, 17.9], [-2.73, 3.87, 6.89], [-3.65, 2.58, 9.04], [-2.74, 3.87, 11.27], [-3.65, 2.58, 13.51], [-2.75, 3.87, 15.77], [-3.69, 2.49, 17.92], [-4.56, 1.29, 6.89], [-4.56, 5.16, 9.04], [-4.56, 1.29, 11.27], [-4.56, 5.16, 13.51], [-3.66, 6.43, 15.76], [-4.55, 5.18, 18.17], [-8.21, 3.87, 6.89], [-9.12, 2.58, 9.04], [-8.21, 3.87, 11.27], [-9.12, 2.58, 13.5], [-8.2, 3.88, 15.71], [-0.01, 0.02, 17.9], [0.0, 3.87, 6.89], [-0.91, 2.58, 9.04], [0.0, 3.87, 11.27], [-0.92, 2.58, 13.5], [-0.01, 3.87, 15.72], [-0.92, 2.56, 17.89], [-1.82, 1.29, 6.89], [-1.82, 5.16, 9.04], [-1.82, 1.29, 11.27], [-1.83, 5.16, 13.51], [-1.84, 1.28, 15.73], [-1.8, 5.15, 18.02], [-2.35, 4.75, 31.5], [-4.45, 2.46, 31.51], [-1.35, 1.67, 30.09], [-2.94, 6.19, 29.22], [-0.89, 4.25, 29.22], [-3.4, 3.61, 28.62], [-0.36, 2.75, 27.09], [-1.42, 5.76, 27.09], [-3.4, 3.61, 25.63], [-0.89, 4.25, 24.9], [-2.94, 6.19, 24.9], [-1.32, 1.67, 24.17], [-2.34, 4.77, 22.83], [-4.35, 2.43, 22.71], [-1.01, 1.01, 20.44], [-2.75, 6.07, 20.43], [0.04, 3.53, 19.96], [-2.57, 3.51, 20.19], [-7.37, 3.46, 31.5], [0.57, 3.75, 31.51], [-5.45, 5.54, 30.09], [-7.95, 4.9, 29.22], [-5.91, 2.96, 29.22], [-7.5, 7.48, 28.62], [-4.46, 6.62, 27.09], [-6.44, 4.47, 27.09], [-7.5, 7.48, 25.63], [-5.91, 2.96, 24.9], [-7.96, 4.9, 24.9], [-5.46, 5.54, 24.16], [-7.46, 3.41, 22.76], [0.53, 3.73, 22.65], [-5.02, 5.0, 21.24], [-7.35, 4.15, 20.12], [-5.14, 2.76, 20.06], [-6.7, 6.83, 20.16]], "relaxed_positions_A": [[-5.47, 3.87, 6.89], [-6.38, 2.58, 9.04], [-5.47, 3.87, 11.27], [-6.38, 2.58, 13.5], [-5.46, 3.88, 15.75], [-6.39, 2.65, 17.9], [-6.38, 6.45, 6.89], [-7.29, 5.16, 9.04], [-6.38, 6.45, 11.27], [-7.3, 5.16, 13.5], [-6.37, 6.45, 15.73], [-7.3, 5.19, 17.89], [-2.73, 3.87, 6.89], [-3.65, 2.58, 9.04], [-2.74, 3.87, 11.27], [-3.65, 2.58, 13.51], [-2.75, 3.88, 15.76], [-3.68, 2.51, 17.91], [-4.56, 1.29, 6.89], [-4.56, 5.16, 9.04], [-4.56, 1.29, 11.27], [-4.56, 5.16, 13.5], [-3.66, 6.43, 15.76], [-4.56, 5.17, 18.16], [-8.21, 3.87, 6.89], [-9.12, 2.58, 9.04], [-8.21, 3.87, 11.27], [-9.12, 2.58, 13.49], [-8.21, 3.88, 15.71], [-0.0, 0.03, 17.93], [0.0, 3.87, 6.89], [-0.91, 2.58, 9.04], [0.0, 3.87, 11.27], [-0.92, 2.58, 13.5], [-0.01, 3.87, 15.73], [-0.93, 2.57, 17.91], [-1.82, 1.29, 6.89], [-1.82, 5.16, 9.04], [-1.82, 1.29, 11.27], [-1.83, 5.16, 13.51], [-1.83, 1.28, 15.72], [-1.81, 5.16, 18.0], [-2.34, 4.72, 31.53], [-4.43, 2.43, 31.53], [-1.33, 1.64, 30.11], [-2.93, 6.16, 29.25], [-0.88, 4.22, 29.24], [-3.39, 3.58, 28.64], [-0.35, 2.72, 27.12], [-1.41, 5.72, 27.12], [-3.39, 3.58, 25.65], [-0.88, 4.22, 24.93], [-2.93, 6.15, 24.92], [-1.3, 1.62, 24.22], [-2.33, 4.74, 22.84], [-4.36, 2.39, 22.71], [-1.0, 1.02, 20.49], [-2.76, 6.07, 20.4], [0.03, 3.53, 19.94], [-2.56, 3.52, 20.18], [-7.36, 3.43, 31.53], [0.58, 3.72, 31.53], [-5.44, 5.51, 30.11], [-7.94, 4.87, 29.25], [-5.89, 2.93, 29.24], [-7.49, 7.44, 28.64], [-4.45, 6.59, 27.12], [-6.43, 4.43, 27.12], [-7.49, 7.44, 25.65], [-5.89, 2.93, 24.93], [-7.95, 4.86, 24.92], [-5.45, 5.51, 24.19], [-7.47, 3.4, 22.75], [0.52, 3.71, 22.66], [-5.03, 4.98, 21.23], [-7.32, 4.1, 20.1], [-5.11, 2.75, 20.04], [-6.71, 6.79, 20.15]], "largest_force_eV_per_A": 0.02}, "notes_on_the_results": {"warnings": ["The joined cell has rearranged, moving an atom of Co in CoSn₂ by 1.3 Å, and another search could end elsewhere."]}, "run_times": ["structure search with the learned potential PET-MAD and D3 (78 atoms): 161 s on 16 vCPUs (AMD EPYC).", "r²SCAN+rVV10 relaxation of a slab in our DFT code, 7 runs (36 to 78 atoms): 72 to 392 s each on 16 vCPUs (Intel Xeon).", "r²SCAN+rVV10 single point of a slab in our DFT code, 7 runs (36 to 78 atoms): 43 to 228 s each on 16 vCPUs (AMD EPYC, Intel Xeon)."]}